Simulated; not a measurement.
{"material": "amorphous Si₈₃La₁₇ oxide", "family": "silicate glasses and oxynitrides", "design": {"base": "Si", "second": "La", "second_percent": 17, "third": null, "third_percent": 0, "fourth": null, "fourth_percent": 0, "nitrogen": 0}, "nominal_atomic_percent": {"La": 5.83, "O": 65.69, "Si": 28.47}, "method": "One cell of this glass, which learned potentials quenched from the melt and DFT then relaxed. One cell's values scatter about the glass's. Springs kept the hot anions from pairing. So fast a quench leaves more disorder than a real glass has, and the composition may really crystallise or unmix. VASP then calculated the cells in r²SCAN+rVV10 at one k-point, without spin. A cell counts as relaxed if no force is over 0.15 eV/Å. A learned potential proposes how the ions follow a strain or a field, and directions in which it slides are pinned. That can leave one cell's modulus a fifth too high. The moduli are Voigt's averages, an upper bound. Neighbours are counted within 1.32 times the cation's usual distance to its three nearest anions, and their means are over the cations. The mean bond length averages each kind of bond's median. The formation energy is from the elements' crystals and molecules, whose runs had their own cutoff and k-meshes, with no correction. The electrons' responses are plain r²SCAN's. The spectrum is of independent electrons on a finer mesh, with the empty bands raised by HSE06's shift. Tauc's line is fitted where α is 30,000 to 100,000 per cm, and no gap is given where it ends well below the cells' lowest transitions. The index is at 633 nm, from ε∞ in a finite field, with that spectrum's dispersion.", "check_against_measurements": {"summary": "Against measurements on dense films and bulk glasses of oxides and oxynitrides, this method's mean error, and its root-mean-square error in a change, were: density 1% low and 5% (45 cases); Young's modulus 18% low and 21% (29 cases); index 1% high and 3% (34 cases); dielectric constant κ 3% low and 37% (76 cases); Tauc gap 13% low and 23% (31 cases, and 1 with no value). Over amorphous materials of all sorts, they were 1% high and 2% for 50 bond lengths, and 1% high and 13% for 53 coordination numbers. No formation energy or thermal conductivity was compared.", "properties": {"density": {"bar": "met", "least_change_taken_as_resolved": "12%"}, "Young's modulus": {"bar": "missed, with an error in a change of 21% (23% among films), against a bar of 11% and 64% for predicting no change", "least_change_taken_as_resolved": "26%"}, "refractive index": {"bar": "missed, with an error in a change of 4.1% among films, against a bar of 3.5% and 19% for predicting no change", "least_change_taken_as_resolved": "7%"}, "dielectric constant κ": {"bar": "missed, with an error in a change of 37% (45% among films), against a bar of 15% and 90% for predicting no change", "least_change_taken_as_resolved": "45%"}, "Tauc gap": {"bar": "missed, with an error in a change of 23%, against a bar of 9% and 39% for predicting no change", "least_change_taken_as_resolved": "26%"}, "mean bond length": {"bar": "missed, with an error in a change of 2.7% among films, against a bar of 2% and 22% for predicting no change", "least_change_taken_as_resolved": "4%"}, "mean coordination number": {"bar": "missed, with an error in a change of 13% (15% among films), against a bar of 10% and 69% for predicting no change", "least_change_taken_as_resolved": "17%"}}}, "atoms_in_the_cell": {"La": 6, "O": 67, "Si": 29}, "density_g_per_cm3": 2.904, "youngs_modulus_gpa": 62.589, "mean_coordination": 4.514, "mean_bond_length_angstrom": 1.854, "formation_energy_ev_per_atom": -3.114, "bulk_modulus_gpa": 45.402, "shear_modulus_gpa": 24.636, "failures": [], "structure_from_the_learned_potential": {"cubic_cell_side_angstrom": 11.606, "positions_angstrom": {"La": [[1.292, 10.579, 6.737], [6.607, 10.238, 9.996], [3.673, 8.18, 8.483], [6.71, 9.259, 6.238], [9.52, 1.421, 1.222], [10.226, 9.295, 4.432]], "O": [[5.551, 0.457, 9.116], [1.226, 8.866, 8.499], [5.399, 10.657, 0.717], [3.532, 8.874, 1.402], [10.476, 5.031, 1.923], [5.245, 7.424, 6.715], [2.929, 4.243, 10.899], [5.825, 0.152, 6.497], [7.999, 2.598, 2.28], [0.677, 3.587, 6.021], [0.533, 8.475, 5.469], [11.544, 6.07, 11.284], [2.903, 8.76, 6.311], [0.137, 11.19, 4.562], [3.039, 2.888, 7.17], [5.697, 1.605, 1.496], [5.428, 2.629, 5.92], [1.804, 1.316, 5.387], [1.146, 10.959, 9.916], [1.692, 0.77, 2.807], [0.767, 1.632, 7.753], [6.555, 5.559, 5.28], [4.598, 5.825, 0.71], [4.052, 9.555, 10.464], [0.321, 0.269, 0.66], [0.601, 8.589, 11.026], [4.649, 4.899, 7.007], [8.147, 9.688, 8.103], [7.427, 1.355, 4.731], [5.963, 6.625, 2.921], [7.608, 2.053, 7.233], [1.459, 7.27, 1.49], [1.971, 1.818, 10.794], [3.264, 11.576, 7.518], [4.823, 5.852, 9.751], [2.536, 6.757, 10.735], [8.317, 5.625, 3.278], [2.274, 6.3, 5.311], [5.592, 4.059, 2.44], [8.009, 2.786, 9.734], [7.706, 7.845, 4.632], [10.415, 9.852, 9.518], [2.833, 11.24, 0.681], [11.137, 1.443, 10.104], [1.277, 4.501, 3.623], [3.465, 3.941, 4.862], [10.493, 10.565, 7.001], [7.563, 5.513, 10.317], [10.422, 7.272, 3.389], [10.433, 4.746, 4.479], [9.57, 4.105, 11.305], [9.327, 0.131, 3.029], [6.378, 7.894, 9.709], [8.224, 10.507, 5.002], [3.517, 5.695, 2.991], [6.89, 3.634, 0.239], [1.161, 9.815, 2.145], [11.44, 2.287, 3.889], [0.478, 3.647, 0.363], [8.932, 0.388, 8.831], [6.741, 11.213, 2.906], [7.704, 0.149, 0.438], [5.183, 9.836, 7.979], [10.002, 2.735, 8.137], [2.543, 8.295, 3.743], [0.71, 3.663, 9.388], [6.84, 5.842, 7.967]], "Si": [[3.922, 10.055, 0.351], [0.827, 0.671, 10.749], [9.526, 10.511, 8.261], [6.443, 6.331, 9.472], [2.184, 8.524, 2.224], [11.415, 2.428, 8.808], [8.596, 1.947, 8.478], [1.63, 2.397, 6.589], [1.127, 7.152, 11.52], [6.591, 1.541, 6.09], [6.557, 2.987, 1.695], [2.631, 5.158, 4.212], [6.402, 0.14, 1.415], [7.164, 6.465, 4.042], [0.108, 3.797, 4.498], [0.394, 9.498, 9.698], [4.956, 5.543, 2.276], [5.847, 5.948, 6.683], [1.573, 3.396, 10.769], [9.929, 5.773, 3.286], [0.78, 0.963, 4.142], [4.808, 11.447, 7.835], [3.757, 5.644, 10.967], [7.964, 0.047, 3.911], [10.89, 4.778, 0.416], [8.001, 4.038, 10.767], [1.537, 11.299, 1.636], [4.191, 3.574, 6.247], [2.027, 7.924, 5.249]]}}, "structure_relaxed_by_dft": {"cubic_cell_side_angstrom": 11.585, "positions_angstrom": {"La": [[1.29, 10.559, 6.725], [6.603, 10.24, 9.984], [3.67, 8.171, 8.489], [6.69, 9.251, 6.222], [9.521, 1.421, 1.202], [10.207, 9.279, 4.405]], "O": [[5.551, 0.476, 9.1], [1.216, 8.832, 8.491], [5.399, 10.63, 0.721], [3.539, 8.845, 1.389], [10.459, 4.998, 1.927], [5.243, 7.415, 6.699], [2.928, 4.241, 10.884], [5.81, 0.16, 6.472], [7.985, 2.581, 2.262], [0.672, 3.576, 6.023], [0.54, 8.47, 5.434], [11.528, 6.047, 11.268], [2.9, 8.74, 6.316], [0.144, 11.166, 4.548], [3.031, 2.882, 7.177], [5.671, 1.602, 1.499], [5.415, 2.637, 5.904], [1.812, 1.319, 5.376], [1.15, 10.934, 9.892], [1.703, 0.778, 2.801], [0.762, 1.612, 7.748], [6.538, 5.543, 5.264], [4.598, 5.831, 0.706], [4.045, 9.55, 10.432], [0.327, 0.252, 0.66], [0.586, 8.581, 11.029], [4.624, 4.901, 6.991], [8.128, 9.674, 8.083], [7.417, 1.369, 4.706], [5.949, 6.632, 2.916], [7.595, 2.054, 7.208], [1.457, 7.245, 1.508], [1.98, 1.802, 10.774], [3.254, 11.569, 7.504], [4.808, 5.846, 9.723], [2.531, 6.759, 10.724], [8.294, 5.609, 3.258], [2.255, 6.282, 5.298], [5.586, 4.059, 2.446], [7.979, 2.792, 9.708], [7.705, 7.83, 4.635], [10.39, 9.847, 9.515], [2.836, 11.215, 0.679], [11.113, 1.435, 10.096], [1.255, 4.489, 3.609], [3.438, 3.921, 4.854], [10.478, 10.555, 6.993], [7.547, 5.52, 10.314], [10.404, 7.253, 3.367], [10.398, 4.737, 4.486], [9.551, 4.089, 11.286], [9.323, 0.122, 3.011], [6.355, 7.888, 9.676], [8.219, 10.505, 5.002], [3.506, 5.682, 2.984], [6.862, 3.631, 0.235], [1.174, 9.79, 2.156], [11.41, 2.276, 3.892], [0.48, 3.619, 0.37], [8.908, 0.393, 8.822], [6.736, 11.194, 2.9], [7.691, 0.16, 0.426], [5.182, 9.834, 7.968], [9.981, 2.733, 8.118], [2.589, 8.279, 3.745], [0.714, 3.655, 9.37], [6.83, 5.815, 7.951]], "Si": [[3.925, 10.033, 0.347], [0.83, 0.663, 10.728], [9.507, 10.5, 8.251], [6.43, 6.324, 9.451], [2.199, 8.498, 2.23], [11.389, 2.421, 8.796], [8.572, 1.95, 8.459], [1.627, 2.385, 6.59], [1.117, 7.142, 11.516], [6.579, 1.55, 6.064], [6.538, 2.982, 1.691], [2.614, 5.139, 4.197], [6.393, 0.145, 1.409], [7.151, 6.453, 4.032], [0.094, 3.787, 4.502], [0.387, 9.476, 9.688], [4.946, 5.54, 2.271], [5.836, 5.932, 6.668], [1.58, 3.381, 10.752], [9.907, 5.751, 3.278], [0.786, 0.964, 4.135], [4.8, 11.443, 7.822], [3.751, 5.643, 10.946], [7.964, 0.06, 3.9], [10.873, 4.753, 0.42], [7.978, 4.035, 10.751], [1.545, 11.275, 1.639], [4.171, 3.569, 6.24], [2.036, 7.908, 5.238]]}}, "run_times": ["melt and quench on the learned potential PET-MAD-S 1.6 (with VASP's single points, to correct its pressure), 6 runs (99 to 102 atoms): 3,174 to 8,653 s each on 4 vCPUs (AMD EPYC, Intel Xeon).", "r²SCAN+rVV10 relaxation in VASP, 6 runs (99 to 102 atoms): 414 to 1,107 s each on 16 vCPUs (AMD EPYC, Intel Xeon).", "r²SCAN response to a field in VASP, 4 runs (99 to 102 atoms): 1,053 to 1,669 s each on 16 vCPUs (AMD EPYC, Intel Xeon).", "r²SCAN response to a field in VASP (again, by damped steps, as the Born charges had missed their sum rule), 3 runs (99 to 102 atoms): 1,360 to 2,414 s each on 16 vCPUs (AMD EPYC, Intel Xeon).", "r²SCAN+rVV10 force constants in VASP, 4 runs (99 to 102 atoms): 517 to 941 s each on 16 vCPUs (AMD EPYC, Intel Xeon).", "r²SCAN+rVV10 elastic constants in VASP, 6 runs (99 to 102 atoms): 922 to 2,128 s each on 16 vCPUs (AMD EPYC, Intel Xeon).", "HSE06 levels in VASP, 4 runs (99 to 102 atoms): 158 to 384 s each on 16 vCPUs (AMD EPYC, Intel Xeon).", "r²SCAN optical spectrum in VASP, 4 runs (99 to 102 atoms): 539 to 1,226 s each on 16 vCPUs (AMD EPYC, Intel Xeon)."]}